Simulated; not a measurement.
{"formula": "LaMg2In2", "space_group": "I4/mmm", "property": "optical response and colour of a metal", "method": {"name": "r²SCAN", "program": "dft", "known_error": "In our tests on 21 metals, its reflectance near 633 nm missed the measured one by 4 percentage points in the median, but by 19 to 28 in copper, TiN and AuAl₂, and in an earlier test by 38 in VN."}, "notes": ["The spectrum is that of independent particles, without local fields or spin–orbit coupling. The free electrons' damping isn't calculated, but taken as 0.1 eV. The transitions between bands are smeared by 0.1 eV, and their lifetimes, which would smooth peaks and dips, are left out.", "A reflectance is a flat surface's at normal incidence, and the colour is that of its mirror reflection in daylight. They and ε are means over polarisations. The film is free-standing and has that mean ε, and the sunlight is AM1.5G. The sphere is far smaller than the wavelength, and a value for a range is a mean over photon energy.", "r²SCAN misplaces the f levels of La, so the transitions from or to them are unreliable.", "The lowest plasmon is taken as the first energy at which ε₁ rises through zero with an ε₂ under 2, or under 5 if that zero is sharp. The strongest peak of energy loss can lie far higher. Over 8 eV ε₁ often grazes zero, so the plasmon can be many eV wide, and another zero could have counted. Its energy hasn't been tested against measurement."], "structure": {"cell": {"a": 4.606, "c": 12.564}, "sites": [["La", "2a", 0, 0, 0], ["Mg", "4d", 0, 0.5, 0.25], ["In", "4e", 0, 0, 0.3899]], "relaxed_in": "r²SCAN", "starting_structure": "a calculated one from the Open Quantum Materials Database"}, "values": {"unscreened_plasma_energy_of_free_electrons_eV": 3.52, "least_unscreened_plasma_energy_over_polarisations_eV": 2.87, "polarisation_of_plasmon_and_onset": "across c", "lowest_plasmon_eV": 11.58, "interband_onset_eV": null, "reflectance_percent": {"450 nm": 54, "550 nm": 57, "633 nm": 57, "650 nm": 57}, "permittivity_at_633_nm": {"ε1": -2.5, "ε2": 20}, "interband_ε2": {"0.5 eV": 43, "0.75 eV": 46, "1 eV": 34, "1.25 eV": 33, "1.5 eV": 23, "2 eV": 20, "3 eV": 10, "5 eV": 4.7}, "plasmonic_quality_−ε1/ε2_at_633_nm": 0.12, "colour_CIELAB": {"L*": 80, "a*": -2, "b*": 3, "C*": 3}, "sunlight_absorbed_by_an_opaque_piece_percent": 41, "daylight_through_a_10_nm_film_percent": 24, "width_of_hyperbolic_range_eV": 0.0, "absorption_of_a_small_sphere_in_water_um2_per_um3": {"400 to 700 nm": 18, "700 to 1350 nm": 5.3}, "mean_interband_ε2_from_800_to_2500_nm": 36}, "ground_state": {"method": "r²SCAN", "program": "dft", "energy_above_hull_meV_per_atom": 0, "magnetic_order": "none"}, "notes_on_the_results": {"notes": ["The free electrons' plasma energy is 3.52 eV (3.8 across c and 2.9 along c). The plasmon is given for light polarised across c, where the crystal conducts best. That polarisation's ε₁ first rises through zero at 0.50 eV, but with an ε₂ of 43 that is too damped to count as a plasmon. The lowest zero that is sharp, or has little loss, is the plasmon at 11.58 eV.", "Up to 8 eV, the mean ε₂ of the transitions between bands has local peaks of 50 at 0.6 eV and 14 at 3.8 eV. For light polarised across c, the ε₂ of the transitions between bands is already over 1 at 0.3 eV, the lowest energy that is looked at, so no onset is given. A clear window, in which it stays under 1 just above the plasmon, is looked for only where the plasmon lies under 5 eV.", "At 633 nm, depending on the polarisation, it reflects 55% across c and 61% along c, a contrast of 6 points.", "Between 0.5 and 5 eV, a small sphere of it in water absorbs with its most prominent peak at 3.28 eV, where its cross-section for each volume is 34 μm² per μm³ and ε is −1.7 + 9.0i for the polarisation that absorbs most. By 5 eV that cross-section has risen further, to 94. The sphere's plasmon needs ε₁ near −3.5 and a small ε₂.", "From 0.68 eV to 0.94 eV, ε₁ is negative for one polarisation and positive for another, and that is the widest of several such stretches. But to count as hyperbolic it has to be larger in size than ε₂ in both, and no such range is 0.05 eV wide. Within that stretch it comes nearest at 0.91 eV, where ε is −2.2 + 33i across c and 2.6 + 41i along c."]}, "run_times": {"this_property": ["r²SCAN single point with independent-particle optics (5 atoms, 512 k-points, 50 empty bands, k·p interpolation between the k-points): 3.8 min on 4 vCPUs (AMD EPYC)."]}}